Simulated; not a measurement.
{"formula": "MgCdSeS", "space_group": "P3m1", "property": "effective masses", "method": {"name": "r²SCAN+rVV10 without spin–orbit coupling or phonons, as the bare bands' conductivity masses, averaged over each edge's carriers at 300 K", "program": "The DFT code and BoltzTraP2 26.3.1", "known_error": "In our tests against HSE06 with spin–orbit coupling, r²SCAN's mean masses were 8% off for the electrons of 12 semiconductors and 13% off for the holes of nine, which were mostly too light."}, "notes": ["A carrier's mass is the harmonic mean over directions.", "The distance to the next band is the least at one k-point, among the states within 0.1 eV of the edge.", "Spin–orbit coupling splits a degenerate valence top, and can make the holes' density-of-states mass lighter.", "The remaining notes are on the crystal's structure and ground state.", "The gap in r²SCAN+rVV10 is typically 20 to 30% too narrow, by our tests."], "values": {"electron_mass_mₑ": 0.2, "electron_masses_by_direction_mₑ": {"in the ab plane": 0.2, "along c": 0.21}, "electron_density_of_states_mass_mₑ": 0.2, "effective_density_of_conduction_states_at_300_K_per_cm3": 2.2e+18, "conduction_bottom_at": "Γ", "distance_to_the_next_conduction_band_eV": 1.97, "hole_mass_mₑ": 1.6, "hole_masses_by_direction_mₑ": {"in the ab plane": 1.5, "along c": 2.1}, "hole_density_of_states_mass_mₑ": 2.6, "effective_density_of_valence_states_at_300_K_per_cm3": 1e+20, "valence_top_at": "Γ", "distance_to_the_next_valence_band_eV": 0.0}, "structure": {"cell": {"a": 4.176, "c": 6.747}, "sites": [["Mg", "1a", 0, 0, 0], ["Cd", "1b", "1/3", "2/3", 0.4843], ["Se", "1b", "1/3", "2/3", 0.876], ["S", "1a", 0, 0, 0.3619]], "relaxed_in": "r²SCAN+rVV10", "starting_structure": "a calculated one from the Open Quantum Materials Database"}, "ground_state": {"method": "r²SCAN+rVV10", "program": "dft", "energy_above_hull_meV_per_atom": 79, "magnetic_order": "none"}, "notes_on_the_results": {"notes": ["Two bands meet at the valence top."]}, "run_times": {"this_property": ["r²SCAN+rVV10 single point with band energies, 6 runs (4 atoms, 144 k-points): from 6 s (bands at 43 k-points) to 15 s (bands at 320 k-points) on 4 vCPUs (AMD EPYC), summing to 62 s.", "BoltzTraP2, band interpolation and Boltzmann transport (4 atoms, 5 bands, 312 irreducible k-points): 32 s on 4 vCPUs (AMD EPYC).", "Together these used 6.3 vCPU-minutes."]}}